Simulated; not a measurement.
{"material": "amorphous In₆₀Ga₃₅Sn₅ oxide", "nominal_atomic_percent": {"Ga": 13.86, "In": 23.76, "O": 60.4, "Sn": 1.98}, "how_its_cells_were_made": "The learned potential PET-MAD-S 1.6 cooled 6 melts of about 101 atoms (starting temperature 3200 to 3600 K) at 71 to 80 K/ps, with its pressure corrected to DFT's, to 45% of their starting temperature, and then to 300 K in a few ps. VASP, in r²SCAN+rVV10 without spin, then relaxed each glass's atoms and volume at 0 K. Springs kept the hot anions from pairing. So fast a quench leaves more disorder than a real glass has, and the composition may really crystallise or unmix.", "cell": "Number 3 of 6. One cell's values scatter about the glass's.", "atoms_in_the_cell": {"Ga": 14, "In": 24, "O": 61, "Sn": 2}, "structure": {"method": "A learned potential's quench, last relaxed in r²SCAN+rVV10 by our DFT code.", "cubic_cell_side_angstrom": 10.856, "positions_angstrom": {"Ga": [[4.26, 1.94, 1.78], [8.97, 4.64, 6.95], [6.04, 3.82, 3.8], [6.92, 4.39, 0.09], [1.27, 1.01, 3.26], [3.64, 0.12, 10.29], [1.03, 1.46, 0.35], [7.77, 5.56, 3.0], [8.9, 8.73, 7.54], [4.4, 0.39, 7.18], [2.44, 2.33, 6.35], [3.29, 6.99, 2.81], [7.99, 0.79, 7.7], [5.95, 2.89, 6.76]], "In": [[9.68, 9.69, 10.32], [1.0, 4.54, 8.28], [9.74, 3.53, 2.2], [6.08, 0.55, 4.66], [2.82, 3.76, 3.62], [0.61, 0.43, 7.96], [9.23, 0.28, 2.5], [10.21, 9.2, 4.98], [0.66, 5.54, 4.99], [1.78, 8.55, 0.3], [6.72, 0.32, 10.48], [6.98, 7.45, 5.0], [9.44, 6.44, 10.37], [10.3, 7.46, 2.53], [9.15, 2.29, 5.19], [4.34, 8.33, 8.23], [2.63, 9.5, 5.31], [1.01, 7.81, 8.15], [3.72, 5.77, 6.36], [9.28, 2.63, 9.86], [4.64, 9.61, 2.28], [3.71, 3.12, 9.46], [3.89, 5.97, 10.38], [1.12, 5.01, 0.93]], "O": [[2.94, 4.27, 0.29], [1.21, 2.51, 7.67], [7.45, 1.78, 9.17], [4.45, 7.14, 1.28], [7.81, 5.31, 9.58], [7.92, 3.71, 3.37], [5.15, 0.67, 2.78], [3.07, 10.05, 0.87], [5.47, 7.23, 6.77], [2.39, 4.2, 5.81], [0.43, 0.27, 1.64], [4.65, 10.22, 5.63], [10.71, 9.32, 6.97], [10.0, 4.19, 5.49], [5.44, 4.63, 7.1], [2.83, 7.63, 9.56], [5.44, 2.61, 4.99], [4.58, 10.34, 8.81], [9.74, 7.84, 8.86], [6.25, 5.6, 4.19], [8.05, 6.25, 6.93], [3.34, 5.8, 4.16], [2.4, 1.42, 9.91], [8.48, 0.15, 0.63], [3.09, 4.99, 8.45], [4.7, 3.57, 2.53], [0.58, 5.86, 9.93], [9.79, 5.58, 1.52], [1.0, 10.43, 4.41], [2.42, 1.9, 4.54], [8.18, 7.98, 0.24], [5.39, 4.35, 9.96], [0.56, 6.12, 7.01], [6.86, 5.71, 1.4], [2.41, 1.95, 1.94], [5.74, 9.55, 0.43], [0.91, 4.47, 3.06], [4.16, 2.26, 7.47], [6.33, 0.93, 6.84], [10.65, 8.26, 0.64], [8.15, 8.93, 5.9], [9.82, 4.04, 8.47], [1.01, 9.6, 9.38], [6.29, 8.38, 3.0], [0.1, 3.1, 0.48], [8.01, 0.84, 4.15], [0.55, 7.5, 4.33], [7.78, 3.2, 6.62], [9.58, 1.0, 6.84], [8.14, 3.17, 0.68], [2.48, 0.24, 6.87], [8.74, 6.74, 3.89], [5.58, 7.13, 9.52], [9.38, 9.24, 3.14], [3.31, 8.68, 3.51], [2.8, 7.93, 6.77], [1.82, 6.89, 1.69], [8.13, 10.03, 8.67], [10.5, 0.93, 9.8], [10.37, 1.93, 3.44], [4.87, 1.48, 0.04]], "Sn": [[6.49, 5.94, 8.17], [6.43, 7.71, 1.02]]}}, "density": {"method": "The volume that VASP's r²SCAN+rVV10 gave after the learned potential's quench.", "known_error": "It was 4% from the measured density (root mean square) in 45 oxide glasses and dense films.", "g_per_cm3": 6.42}, "thermal_conductivity": {"method": "Calculated by the harmonic theory of Allen and Feldman, in r²SCAN+rVV10 without spin, by our plane-wave PAW DFT code. That relaxed the cell's atoms again at its volume, to 0.003 eV/Å, and found its force constants by perturbation theory, at 500 eV and Γ. They were interpolated to 4×4×4 wavevectors, with the long-ranged forces of the Born charges. A mode's diffusivity sums its couplings to the others by the heat flux, and we gave that sum's delta function a Gaussian's standard deviation of 0.99 meV, which is four spacings of the lower half of the modes. The modes have Bose–Einstein statistics, and the structure is frozen at every temperature. Anharmonicity, the long free paths of sound waves, any electrons' heat and a film's interfaces are left out.", "known_error": "It usually reads low, and it failed its check on films. For about 55 bulk oxide glasses at room temperature, it gave a median 0.8 of the measured value, and 0.65 to 1.1 for eight in ten. About a quarter of those were measured as diffusivities, which we multiplied by our own heat capacities. For 19 oxide and nitride films the median was 0.8 too, but that range was 0.5 to 1.6, and it predicted the changes between one laboratory's films no better than assuming none. In–Zn and In–Ga–Zn oxides read 0.45 to 0.75, and no oxide of Hf or Zr could be checked. Other temperatures are nearly unchecked, and the cold values can be much lower still, as Si₃N₄'s was at 100 K.", "at_300_k_w_per_m_k": 0.771, "along_x_y_and_z_at_300_k_w_per_m_k": [0.761, 0.749, 0.804], "by_temperature_w_per_m_k": {"100 K": 0.443, "150 K": 0.577, "200 K": 0.667, "250 K": 0.729, "300 K": 0.771, "400 K": 0.823, "500 K": 0.85, "600 K": 0.867}}, "dielectric_response": {"method": "Perturbation theory in r²SCAN+rVV10 by our DFT code, on a shifted 2×2×2 mesh, with the ions' part from the harmonic modes at Γ. One soft mode can dominate that part in a cell.", "known_error": "These weren't themselves checked against measurements. In 356 oxide cells both constants were a median 2% above those of a method in VASP, whose static constant erred by about 25% against measured oxides. That one was 1.6 to 1.8 times too high for five of nine films with much La or Zr, and only 0.4 to 0.6 of the four highest measured constants, those of Nb₂O₅, SrTa₂O₆, LaLuO₃ and a bismuth borate.", "electronic_dielectric_constant": 4.3, "static_dielectric_constant": 16.1, "mean_born_charges_e": {"Ga": 2.93, "In": 3.3, "O": -2.1, "Sn": 3.89}}, "run_times": ["r²SCAN+rVV10 relaxation, perturbation theory with a field and Allen–Feldman sums in our DFT code (101 atoms): 727 s on 16 vCPUs (AMD EPYC)."]}